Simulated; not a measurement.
{"formula": "Nb3Ru4Ga", "space_group": "R-3m", "property": "electric field gradients and quadrupole couplings", "method": {"name": "r²SCAN", "program": "dft", "known_error": "In our tests on 74 crystals, none a known magnet or with a U, 83 quadrupole couplings lay typically 10% from the measured ones, but small ones can be far off, and in four salts with nearly degenerate d orbitals Fe's Mössbauer splittings were mostly 1.6 to 3 times too large."}, "notes": ["The gradients are for atoms at rest. Vzz is the tensor's principal value of largest size. A coupling is the size of eQVzz/h, for the isotope's tabulated quadrupole moment Q (Stone, IAEA, INDC(NDS)-0833, 2021). A site's number counts its element's sites in the structure's order.", "The gradients are those of the magnetic state, whose order, uneven filling of the orbitals or slight distortion can give a site a gradient or an asymmetry that the structure's symmetry forbids. Where it makes a site's atoms differ, the largest is given. An NQR line leaves out the hyperfine field of that order, which would split it."], "caution": "The crystal's structure or ground state is in some doubt; see the notes after the results.", "structure": {"cell": {"a": 4.384, "c": 21.855}, "sites": [["Nb", "3a", 0, 0, 0], ["Nb", "6c", 0, 0, 0.248], ["Ru", "6c", 0, 0, 0.1259], ["Ru", "6c", 0, 0, 0.378], ["Ga", "3b", 0, 0, 0.5]], "relaxed_in": "r²SCAN", "starting_structure": "a calculated one from the Alexandria database"}, "values": {"sites": {"Nb1": {"Vzz_1e21_V_per_m2": -0.06, "asymmetry": 0.0, "isotope": "93Nb", "quadrupole_coupling_size_MHz": 0.451, "highest_NQR_line_MHz": 0.075}, "Nb2": {"Vzz_1e21_V_per_m2": 0.22, "asymmetry": 0.0, "isotope": "93Nb", "quadrupole_coupling_size_MHz": 1.69, "highest_NQR_line_MHz": 0.281}, "Ru1": {"Vzz_1e21_V_per_m2": 0.28, "asymmetry": 0.0, "isotope": "101Ru", "quadrupole_coupling_size_MHz": 3.09, "highest_NQR_line_MHz": 0.926}, "Ru2": {"Vzz_1e21_V_per_m2": -3.24, "asymmetry": 0.0, "isotope": "101Ru", "quadrupole_coupling_size_MHz": 36.0, "highest_NQR_line_MHz": 10.8}, "Ga": {"Vzz_1e21_V_per_m2": -0.43, "asymmetry": 0.0, "Vzz_axis": "along c (towards a neighbouring Ru)", "isotope": "69Ga", "quadrupole_coupling_size_MHz": 1.79, "highest_NQR_line_MHz": 0.897}}}, "ground_state": {"method": "r²SCAN", "program": "dft", "energy_above_hull_meV_per_atom": 55, "magnetic_order": "ferromagnetic", "kind_of_order_is_decided_in_this_method": false}, "notes_on_the_results": {"notes": ["By Löwdin's projections, Ga's p orbital along the axis of Vzz holds 0.84 electrons, and the two across it 0.83 each on average. These counts move charge from anions to cations, so they compare only between sites with like neighbours, and to about 0.03 electron. In our tests an imbalance of under 0.2 electron followed the gradient poorly.", "At Nb1, Nb2, Ru1 and Ru2, a coarser mesh of k-points may change the gradient by up to a quarter, or by 0.04 × 10²¹ V/m² where it is small.", "The remaining notes are on the crystal's structure and ground state.", "The magnetic order is undecided, since the lowest states are too close to rank with confidence. DFT often gives a metal weak moments that the real one lacks, so this one's may not be real."]}, "run_times": {"this_property": ["r²SCAN single point with electric field gradients, 2 runs (8 atoms, spin-polarised): 45 s (1,728 k-points) and 97 s (4,000 k-points) on 16 vCPUs (AMD EPYC).", "r²SCAN single point (8 atoms, 864 k-points, spin-polarised): 30 s on 16 vCPUs (AMD EPYC).", "Together these used 46 vCPU-minutes."]}}